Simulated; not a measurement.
{"formula": "VSi2", "space_group": "P6_422", "property": "relaxed structure and ground state", "method": {"name": "r²SCAN0", "program": "dft", "in_general": "The crystal is relaxed with density functional theory in a plane-wave PAW code, using r²SCAN0, a hybrid of r²SCAN with a quarter of exact exchange, with spin. DFT starts from a learned potential's guess (PET-MAD or PET-OMat) where that lies near the starting structure, and from the starting structure too where the guess goes far. A few collinear magnetic orders are tried wherever a moment survives, and the relaxation keeps the starting symmetry unless such an order lowers it. All this is at 0 K, for perfectly ordered crystals, without zero-point energy, spin–orbit coupling, a Hubbard U or long-range dispersion forces. Here r²SCAN relaxes each crystal first and searches its magnetic orders. r²SCAN0 then relaxes it again on a coarser k-mesh, and its energy is corrected to the usual mesh by the change that r²SCAN shows between the two. In HSE06, where we tested it, that leaves an error of about 2 meV per atom in an insulator, and up to 20 in a metal. Where both functionals give a crystal no moments and a gap of over 0.15 eV, and r²SCAN shows that the coarser mesh displaces its structure, that is corrected in the same way.", "caveats": ["In a magnetic alloy or element, r²SCAN0 has several states of the d orbitals, and one of lower symmetry may lie below this one. In our tests in HSE06 one did in four of eight such metals, by 0.04 to 0.21 eV per atom."]}, "notes": ["In a magnetic alloy or element, r²SCAN0 has several states of the d orbitals, and one of lower symmetry may lie below this one. In our tests in HSE06 one did in four of eight such metals, by 0.04 to 0.21 eV per atom.", "r²SCAN0 began from r²SCAN's result, and ran on a coarser k-mesh. Its energy is corrected to the usual mesh by the change that r²SCAN shows between the two, which in a metal leaves it uncertain by 5 to 20 meV per atom."], "structure": {"cell": {"a": 4.494, "c": 6.278}, "sites": [["V", "3c", 0.5, 0, 0], ["Si", "6i", 0.1631, 0.3262, 0]], "relaxed_in": "r²SCAN0", "starting_structure": "a measured one from the Crystallography Open Database", "before_relaxation": {"space_group": "P6_422", "cell": {"a": 4.573, "c": 6.374}, "sites": [["V", "3c", 0.5, 0, 0], ["Si", "6i", 0.1626, 0.3252, 0]]}}, "values": {"volume_Å3_per_atom": 12.2, "density_g_per_cm3": 4.86, "formation_energy_eV_per_atom": -0.533, "band_gap_eV": 0.0, "magnetic_order": "ferromagnetic", "net_spin_moment_μB_per_formula_unit": 0.29, "largest_atomic_spin_moment_μB": 0.32}, "measured": ["Measured at an unlisted temperature: a = 4.573 Å and c = 6.374 Å (Materials Research Society Symposia Proceedings 646 N4.3.1, 2001; COD 1532198). The relaxed volume is 4.9% smaller. In the measured cell, the relaxed fractional coordinates put every atom within 0.01 Å of its measured place."], "notes_on_the_results": {"notes": ["Relaxed VSi₂: space group P6_422, 9 atoms in the primitive cell, 12.20 Å³ per atom, 4.86 g/cm³", "Neighbours: V has 10 Si (4 at 2.47, 4 at 2.58 and 2 at 2.62 Å) and 4 V at 3.07 Å. Si has 5 Si (2 at 2.45, 1 at 2.54 and 2 at 2.62 Å) and 5 V (2 at 2.47, 2 at 2.58 and 1 at 2.62 Å).", "Formation energy: −0.533 eV per atom, from bcc V (space group Im-3m, ferromagnetic in the lowest state that our search found in r²SCAN0, unlike the real metal) and Si (space group Fd-3m).", "Magnetism: ferromagnetic, with a net moment of 0.29 μB per formula unit (μ₀M = 0.091 T). The moments within atomic spheres, whose radii are about 0.4 of each atom's shortest bond and so grow with it, are V 0.32 μB. This order is the lowest that a search in r²SCAN found from seven collinear starts. In r²SCAN itself, the state without moments lies 1.1 meV per V above parallel spins.", "r²SCAN had relaxed the crystal to 12.49 Å³ per atom.", "Band gap (r²SCAN0): none, so it is a metal."]}, "run_times": {"this_calculation": ["r²SCAN single point, 15 runs: from 5 s (9 atoms, 144 k-points) to 1.7 min (9 atoms, 968 k-points, spin-polarised) on 4 vCPUs, summing to 9.9 min.", "r²SCAN single point, 3 runs (18 atoms, 192 k-points, spin-polarised, light settings): 34 to 47 s each on 16 vCPUs, summing to 2.0 min.", "r²SCAN relaxation (9 atoms, 384 k-points, 4 steps): 19 s on 4 vCPUs (AMD EPYC).", "r²SCAN relaxation (9 atoms, 968 k-points, 4 steps): 19 s on 16 vCPUs (Intel Xeon).", "r²SCAN0 single point, 2 runs (9 atoms, 144 k-points): 61 s and 63 s (spin-polarised) on 16 vCPUs.", "r²SCAN0 relaxation, 2 runs (9 atoms, 144 k-points, 4 steps): 1.8 min and 7.5 min (spin-polarised) on 16 vCPUs.", "Together these used 4.3 vCPU-hours."]}}